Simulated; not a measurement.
{"formula": "RbPbMn2I8", "space_group": "P-3", "property": "relaxed structure and formation energy", "method": {"name": "r²SCAN+U+rVV10 (U = 1.7 eV on Mn)", "program": "dft", "known_error": "On oxides and halides with a U in our tests, it missed measured formation enthalpies by 0.03 eV per atom and volumes by 2% on average. Its competing phases and elements may have used any of our builds. Put on one zero, their energies agreed within 0.13 meV per atom in nine of ten, but about one magnetic run in fifty ended in another state."}, "notes": ["A learned potential took the relaxation's first steps, and DFT finished it. No distortion of lower symmetry was looked for, except any that an order of spins or orbitals brings, so the crystal may be unstable against one.", "The values with spin–orbit coupling rest on a further run, with no atom moved and the spins started along c. All the others leave it out. In our tests on four compounds of Pb, formation energies lay 0.12 eV per atom below measured enthalpies on average without the coupling, and 0.03 below with it.", "The hull is built from a list of measured and predicted phases of these elements, in the same method. Most of those were relaxed by a learned potential and then loosely by DFT, which in a few left the potential's cell as it was.", "The energies of the metals with a U, and of O₂, F₂ and Cl₂, each have a shift that is fitted to measured formation enthalpies.", "The states at the Fermi level are averaged over about 0.1 eV.", "A label such as I1 counts that element's sites, in the structure's order.", "The formation energy is relative to bcc Rb, fcc Pb, Mn's fitted energy and solid I₂.", "Our list of phases has no other structure of this formula, so none was compared.", "r²SCAN+U+rVV10 can choose the wrong magnetic order, or give one to a crystal that really has none."], "caution": "Some of these results are doubtful; see the notes after them.", "values": {"formation_energy_eV_per_atom": -0.8, "energy_above_hull_meV_per_atom": 106, "band_gap_eV": 0.0, "states_at_fermi_level_per_eV_per_atom": 0.47, "unenhanced_sommerfeld_coefficient_mJ_per_K2_per_mol_of_atoms": 1.1, "density_g_per_cm3": 4.71, "volume_Å3_per_atom": 41.69, "magnetic_order": "ferromagnetic", "kind_of_order_is_decided_in_this_method": true, "net_moment_μB_per_formula_unit": 9.0, "formation_energy_with_spin_orbit_eV_per_atom": -0.777, "band_gap_with_spin_orbit_eV": 0.0, "states_at_fermi_level_with_spin_orbit_per_eV_per_atom": 0.44, "dimensions_of_bonding": 3, "is_polar": false, "nearest_neighbours_Å": {"Mn–I": 2.66, "Pb–I": 3.14, "Rb–I": 4.15}, "neighbours": {"Rb": "12 I (6 at 4.15 and 6 at 4.29 Å) [RbI₁₂ cuboctahedron]", "Pb": "6 I at 3.14 Å [PbI₆ octahedron, angles 87 to 93°]", "Mn": "4 I (1 at 2.66 and 3 at 2.70 Å) [MnI₄ tetrahedron, angles 106 to 113°]", "I1": "1 Mn at 2.66 Å and 3 Rb at 4.29 Å", "I2": "1 Mn at 2.70 Å, 1 Pb at 3.14 Å (Mn–I–Pb 119°) and 1 Rb at 4.15 Å"}, "lowest_mixture_of_other_formulas": [{"formula": "MnI2", "space_group": "P-3m1", "share_of_atoms": 0.5, "formation_energy_eV_per_atom": -0.848, "structure_is_from": "the Materials Project"}, {"formula": "RbPbI3", "space_group": "Pnma", "share_of_atoms": 0.208, "formation_energy_eV_per_atom": -1.152, "structure_is_from": "the Materials Project"}, {"formula": "RbI3", "space_group": "Pnma", "share_of_atoms": 0.167, "formation_energy_eV_per_atom": -0.905, "structure_is_from": "the Materials Project"}, {"formula": "PbI2", "space_group": "P6_3mc", "share_of_atoms": 0.125, "formation_energy_eV_per_atom": -0.732, "structure_is_from": "the Materials Project"}], "energy_above_that_mixture_meV_per_atom": 106}, "structure": {"cell": {"a": 7.427, "c": 10.471}, "sites": [["Rb", "1a", 0, 0, 0], ["Pb", "1b", 0, 0, 0.5], ["Mn", "2d", "1/3", "2/3", 0.2482], ["I", "2d", "1/3", "2/3", -0.0061], ["I", "6g", 0.0238, 0.3466, 0.6827]], "relaxed_in": "r²SCAN+U+rVV10 (U = 1.7 eV on Mn)", "before_relaxation": {"source": "a calculated one from the Alexandria database", "space_group": "P-3", "cell": {"a": 7.587, "c": 10.793}, "sites": [["Rb", "1a", 0, 0, 0], ["Pb", "1b", 0, 0, 0.5], ["Mn", "2d", "1/3", "2/3", 0.2469], ["I", "2d", "1/3", "2/3", 0.0055], ["I", "6g", 0.0071, 0.3391, 0.6861]]}}, "notes_on_the_results": {"notes": ["Through its 6 I, Pb shares corners with 6 Mn. Through its 4 I, Mn shares corners with 3 Pb. That count leaves out Rb.", "Occupations of the d shells' natural orbitals, out of 1 for each spin, with U = 1.7 eV on Mn: Mn, majority 1.00 × 2, 0.99 × 3 and minority 0.09, 0.08 × 2, 0.04 × 2.", "The electrons with a U may settle in several states, and this is the lowest that a search found in this cell.", "The crystal comes out as a metal with its U, which suits insulators: a U favours moments, and an order of charges or orbitals that would open a gap can be missed."]}, "run_times": {"relaxation_and_ground_state": ["The learned potential PET-OMat, first guess at the structure, which DFT may not use (12 atoms): 7 s on 4 vCPUs (Intel Xeon).", "r²SCAN+U+rVV10 single point, 4 runs (12 atoms, spin-polarised): from 12 s (12 k-points, light settings) to 32 s (18 k-points) on 4 vCPUs (Intel Xeon), summing to 78 s.", "r²SCAN+U+rVV10 single point, 11 runs (spin-polarised, light settings): from 8 s (12 atoms, 48 k-points) to 50 s (24 atoms, 36 k-points) on 16 vCPUs (Intel Xeon), summing to 4.7 min.", "r²SCAN+U+rVV10 search for the lowest filling of the orbitals, 2 runs (12 atoms, 9 k-points, spin-polarised, light settings): 23 to 39 s each on 4 vCPUs (Intel Xeon).", "r²SCAN+U+rVV10 relaxation, 3 runs (spin-polarised): from 31 s (12 atoms, 192 k-points, 2 steps) to 2.7 min (24 atoms, 96 k-points, 4 steps) on 16 vCPUs (Intel Xeon), summing to 4.0 min.", "r²SCAN+U+rVV10 single point with band energies, 3 runs (12 atoms, 192 k-points, spin-polarised): from 55 s (bands at 88 k-points) to 66 s (bands at 59 k-points) on 16 vCPUs (Intel Xeon), summing to 3.0 min.", "r²SCAN+U+rVV10 single point with density of states (12 atoms, 48 k-points, 384-point k-mesh for the density of states, spin-polarised): 24 s on 16 vCPUs (Intel Xeon).", "r²SCAN+U+rVV10+SOC single point with density of states (12 atoms, 48 k-points, 384-point k-mesh for the density of states): 79 s on 16 vCPUs (Intel Xeon).", "Together these used 3.7 vCPU-hours."]}}